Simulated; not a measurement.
{"about": "The threshold displacement energy is the least kinetic energy that one atom of a crystal has to be given for a defect to be left behind. It decides which ions and electrons damage the crystal in plasma etching, ion implantation and electron microscopy, and it depends strongly on the direction of the kick.", "case": "Ga, bonded to 4 P, in GaP (zinc blende structure), kicked in one direction (about 3° off [1 1 0], 38° from pointing at a bonded neighbour)", "series": ["Displacing Ga, bonded to 4 P, in GaP (zinc blende structure), as the kick's direction (indexed in cubic axes) changes", "Displacing an atom A, bonded to 4 X, in crystals AX of the zinc blende structure, with the kick's direction fixed (about 3° off [1 1 0], 38° from pointing at a bonded neighbour), as the crystal changes"], "method": "Born–Oppenheimer molecular dynamics in r²SCAN, in VASP (plane waves to 300 eV, the PAW files Ga, P, one mean-value k-point, no spin, and Gaussian smearing of 0.1 eV), in a cell of 144 atoms at the lattice constants of r²SCAN. One atom of the relaxed crystal is given the kick, and our own velocity Verlet integrator moves the atoms on VASP's forces. Friction on the half of the atoms that lie farthest from the kick stands in for the rest of the crystal. A trajectory ends once every atom is back on a site of its own element, though not necessarily its first one, or once the damage has stopped changing. What is left is then relaxed, and counts as damage if an atom is still out of place and the cell lies over 0.5 eV above the perfect one. The kick is raised in strides of 20%, or more while no atom gets far, and the first stride that leaves damage is halved. Where an atom first went over 1.8 bonds and came back, at under two thirds of the threshold, the kicks 9.5% on either side are tried too.", "limits": "The nuclei are classical and start at rest, with no thermal or zero-point motion, which would blur the threshold. The electrons stay in their lowest state without spin, so excited states and doping play no part. The cell as a whole is neutral, though a vacancy and an interstitial in it can take opposite charges. Damage counts as lasting if it's still there at the end, however small the barrier to its healing, so much of it may not survive at room temperature. A stronger kick doesn't always leave more damage, and a narrow window of damage can be missed between the kicks that were tried, or below them.", "tests_of_the_method": "The cell's size, the friction and the rules for ending a trajectory were tested without DFT, on 180 thresholds in eight classical models of Si, diamond, SiC, GaN, CdTe, quartz and MgO, against longer runs in cells of about 4,000 atoms with no friction, and with the damage relaxed in both. Of the thresholds for any damage, 60% were the same and 86% within 20%, but 8% differed by over a factor of 1.5, and those for a vacancy and an interstitial did about as well. In the same models a search in steps of 9.5% found a lower window of damage in a tenth of the cases, a median 30% lower. The PAW files' errors at short range are from two free atoms' energy in r²SCAN, in VASP at 400 eV, less that with all electrons, in PySCF. Of 24 relaxed vacancy–interstitial pairs that were drawn at random (in Al2O3, AlN, GaAs, Ge, MgO, Si3N4, SiC, SiGe, SiO2), and run for 0.5 ps at about 250 K, 24 lasted. ", "lab_check": "In tetrahedral semiconductors this method passed its check against measurements. It sets r²SCAN's least threshold for a vacancy and an interstitial, over 10 to 16 directions, against one study's least threshold for each atom, as measured by irradiation with electrons: Si in Si, 10.4 against 12.9 eV (−19%, Loferski and Rappaport, Phys. Rev. 111, 432 (1958)); Ge in Ge, 9.52 against 14.5 eV (−34%, Loferski and Rappaport, Phys. Rev. 111, 432 (1958)); C in diamond, 31.1 against 35 eV (−11%, Phys. Rev. B 14, 3690 (1976)); C in SiC (3C), 18 against 21 eV (−14%, Limoge, C. R. Physique 9, 370 (2008)); As in GaAs, 10.4 against 10 eV (+4%, Barry et al., IEEE Trans. Nucl. Sci. 37, 1726 (1990)); P in InP, 10.4 against 8 eV (+30%, Massarani and Bourgoin, Phys. Rev. B 34, 2470 (1986)); Ga in GaN, 23.7 against 19 eV (+25%, IEEE Trans. Nucl. Sci. (2002)). The median error is 19%, against a pass mark of 25%. Of the 13 pairs whose measured values differ by a factor of 1.5 or more, 11 are in the right order, against a mark of 80%, and the error in their log ratios is 32% of those ratios' size, against a mark of 50%. Our rule for an empty site was changed after InP's first results had been seen. That is 7 of the 14 atoms that were planned, and the rest were left out for their cost and their little use in chips. Indium in InP wasn't among them, as its two measurements disagree (3 to 4 eV, and 6.7), but our 10.4 eV is at least 55% over both, and with 6.7 the pairs' order would just miss its mark. Our damage may be among any element and has to last only a picosecond or less, whereas a measurement is put down to one element, and sees only defects that last far longer.", "crystal_in_r²SCAN": {"name": "GaP (zinc blende structure)", "axes_in_which_directions_are_indexed_Å": {"a": [5.467, 0.0, 0.0], "b": [0.0, 5.467, 0.0], "c": [0.0, 0.0, 5.467]}, "volume_per_atom_Å³": 20.42, "masses_Da": {"Ga": 69.72, "P": 30.97}, "shortest_distance_between_the_supercell's_images_Å": 15.9, "the_struck_atom's_bonds_Å": {"P": [2.37, 2.37, 2.37, 2.37]}, "the_struck_atom's_Bader_charge": 0.8, "mean_Bader_charges": {"Ga": 0.8, "P": -0.8}}, "direction": {"name": "about 3° off [1 1 0], 38° from pointing at a bonded neighbour", "unit_vector": [0.698, 0.714, -0.051], "atoms_near_its_line": [{"element": "P", "ahead_Å": 1.86, "aside_Å": 1.46}, {"element": "Ga", "ahead_Å": 3.86, "aside_Å": 0.2}, {"element": "P", "ahead_Å": 3.91, "aside_Å": 2.29}, {"element": "P", "ahead_Å": 3.95, "aside_Å": 2.22}]}, "threshold_displacement_energy_in_r²SCAN": {"for_any_lasting_damage": {"eV": 13.7, "between_eV": [13.1, 14.3]}, "for_a_vacancy_and_an_interstitial": {"eV": 13.7, "between_eV": [13.1, 14.3]}, "about": "Each is the middle of the two kicks that it lies between. The second needs an empty site: one that is left over when as many sites as possible are each given an atom of their own, within 0.8 of their shortest bond, or 0.65 for an atom of another element that has a nearer site. The second is usually sought up to three times the first, or 153 eV. The first also counts switched bonds and swapped atoms, if they cost over 0.5 eV. Either counts damage among any of the crystal's elements, and not only the struck one."}, "kicks_tried_in_r²SCAN": [{"kick_eV": 6.91, "outcome": "no damage: the crystal healed", "farthest_move_of_the_struck_atom_Å": 2.02, "most_kinetic_energy_of_another_atom_eV": 1.4, "fs": 263, "steps": 59, "drift_in_energy_as_percent_of_the_kick": 0.8}, {"kick_eV": 8.29, "outcome": "no damage: the crystal healed", "farthest_move_of_the_struck_atom_Å": 2.26, "most_kinetic_energy_of_another_atom_eV": 1.6, "fs": 286, "steps": 67, "drift_in_energy_as_percent_of_the_kick": 0.8}, {"kick_eV": 9.95, "outcome": "no damage: the crystal healed", "farthest_move_of_the_struck_atom_Å": 2.53, "most_kinetic_energy_of_another_atom_eV": 2.1, "fs": 338, "steps": 82, "drift_in_energy_as_percent_of_the_kick": -0.7}, {"kick_eV": 11.9, "outcome": "no damage: the crystal healed", "farthest_move_of_the_struck_atom_Å": 2.9, "most_kinetic_energy_of_another_atom_eV": 2.2, "fs": 377, "steps": 93, "drift_in_energy_as_percent_of_the_kick": -0.7}, {"kick_eV": 13.1, "outcome": "no damage: the crystal healed", "farthest_move_of_the_struck_atom_Å": 3.2, "most_kinetic_energy_of_another_atom_eV": 2.5, "fs": 475, "steps": 116, "drift_in_energy_as_percent_of_the_kick": -0.8}, {"kick_eV": 14.3, "outcome": "damage (empty sites: 1 Ga; atoms between sites or sharing one: 1 Ga)", "farthest_move_of_the_struck_atom_Å": 4.82, "most_kinetic_energy_of_another_atom_eV": 2.6, "stored_energy_eV": 6.43, "fs": 524, "steps": 116, "drift_in_energy_as_percent_of_the_kick": -0.9}], "course_of_the_weakest_damaging_kick_in_r²SCAN": {"kick_eV": 14.3, "columns": ["fs", "the struck atom's distance from its site, Å", "its kinetic energy, eV", "the cell's potential energy, eV"], "rows": [[6.61, 0.41, 13.37, 0.91], [8.46, 0.52, 12.78, 1.46], [12.3, 0.74, 11.26, 2.67], [18.58, 1.07, 9.01, 3.55], [25.54, 1.4, 7.63, 3.82], [38.59, 1.93, 5.27, 6.33], [59.74, 2.52, 2.23, 9.07], [88.52, 2.96, 1.15, 10.22], [131.21, 3.4, 0.26, 10.37], [195.5, 3.67, 0.05, 10.34], [289.42, 3.76, 0.01, 10.05], [435.51, 4.81, 0.03, 9.34]], "highest_potential_energy": {"eV": 10.6, "as_percent_of_the_kick": 74, "fs": 205.9, "the_struck_atom's_distance_from_its_site_Å": 3.69}, "most_kinetic_energy_of_another_atom": {"element": "P", "eV": 2.56, "fs": 25.5}, "closest_approaches_Å": {"Ga–Ga": 2.06, "Ga–P": 1.89, "P–P": 2.8}, "error_of_the_PAW_files_for_two_free_atoms_that_close_as_percent_of_the_kick": {"Ga–Ga": -0.1, "Ga–P": 0.9}}, "what_it_leaves_in_r²SCAN": {"kick_eV": 14.3, "the_struck_atom_ends": "between sites, 4.6 Å from its start", "empty_sites": [{"element": "Ga", "from_the_struck_atom's_site_Å": 0.0}], "atoms_out_of_place": 1, "those_atoms": [{"atom": "the struck Ga (number 0)", "moved_Å": 4.59, "nearest_site": "P", "from_that_site_Å": 2.32, "from_the_nearest_empty_site_or_its_periodic_image_Å": 4.59, "neighbours_Å": [["P", 2.36], ["P", 2.36], ["P", 2.36], ["P", 2.43], ["Ga", 2.92], ["Ga", 2.93], ["Ga", 2.93], ["Ga", 2.93]]}], "atoms_that_took_a_like_atom's_site": 0, "stored_energy_eV": 6.43, "stored_as_percent_of_the_kick": 45}, "energies_by_method": {"about": "Single points in VASP, without spin, on the r²SCAN structures from the kick of 14.3 eV, each less the perfect cell's energy in the same method. They show how far the methods agree on the energies behind the threshold, and aren't thresholds themselves.", "potential_energy_of_its_highest_frame": {"r²SCAN": {"eV": 10.6}, "PBEsol": {"eV": 9.44, "percent_over_r²SCAN": -10.9}, "RPBE": {"eV": 9.63, "percent_over_r²SCAN": -9.1}, "HSE06": {"eV": 10.72, "percent_over_r²SCAN": 1.1}, "with_other_settings": {"r²SCAN on four k-points": {"eV": 10.62, "percent_over_r²SCAN": 0.1}}, "the_methods_agree_on_its_sign": true}, "energy_stored_in_the_relaxed_damage": {"r²SCAN": {"eV": 6.43}, "PBEsol": {"eV": 5.57, "percent_over_r²SCAN": -13.4}, "RPBE": {"eV": 5.65, "percent_over_r²SCAN": -12.1}, "HSE06": {"eV": 6.54, "percent_over_r²SCAN": 1.8}, "with_other_settings": {"r²SCAN on four k-points": {"eV": 6.45, "percent_over_r²SCAN": 0.3}}, "the_methods_agree_on_its_sign": true}, "spin": "In r²SCAN, a start from parallel moments on the atoms around the damage finds no lower state with spin."}, "projectiles_from_r²SCAN's_threshold_for_any_damage": {"about": "The least energy with which each could hand a free atom of this element 13.7 eV, in one head-on collision. These aren't a real ion's thresholds: it loses energy on its way in and pushes on several atoms at once, but in a compound can hand on more by way of another element's atom.", "ions_eV": {"H": 244.0, "He": 66.7, "B": 29.5, "F": 20.4, "Ar": 14.8, "As": 13.7, "Xe": 15.1}, "electron_keV": 329.0}, "structures": {"about": "Lengths are in Å, positions are Cartesian, and atoms are counted from 0.", "primitive_cell": {"symbols": ["Ga", "P"], "cell": [[0.0, 2.7334, 2.7334], [2.7334, 0.0, 2.7334], [2.7334, 2.7334, 0.0]], "positions": [[5.4668, 5.4668, 5.4668], [1.3667, 1.3667, 1.3667]]}, "struck_atom_of_the_primitive_cell": 0, "supercell_in_primitive_vectors": [[-5, 2, 2], [-2, 5, -1], [2, 1, -5]], "struck_atom_of_the_supercell": {"number": 0, "starts_at": [19.134, -5.467, 2.733]}, "supercell_after_the_kick_of_14.3_eV": {"symbols": ["Ga", "P", "Ga", "P", "Ga", "P", "Ga", "P", "Ga", "P", "Ga", "P", "Ga", "P", "Ga", "P", "Ga", "P", "Ga", "P", "Ga", "P", "Ga", "P", "Ga", "P", "Ga", "P", "Ga", "P", "Ga", "P", "Ga", "P", "Ga", "P", "Ga", "P", "Ga", "P", "Ga", "P", "Ga", "P", "Ga", "P", "Ga", "P", "Ga", "P", "Ga", "P", "Ga", "P", "Ga", "P", "Ga", "P", "Ga", "P", "Ga", "P", "Ga", "P", "Ga", "P", "Ga", "P", "Ga", "P", "Ga", "P", "Ga", "P", "Ga", "P", "Ga", "P", "Ga", "P", "Ga", "P", "Ga", "P", "Ga", "P", "Ga", "P", "Ga", "P", "Ga", "P", "Ga", "P", "Ga", "P", "Ga", "P", "Ga", "P", "Ga", "P", "Ga", "P", "Ga", "P", "Ga", "P", "Ga", "P", "Ga", "P", "Ga", "P", "Ga", "P", "Ga", "P", "Ga", "P", "Ga", "P", "Ga", "P", "Ga", "P", "Ga", "P", "Ga", "P", "Ga", "P", "Ga", "P", "Ga", "P", "Ga", "P", "Ga", "P", "Ga", "P", "Ga", "P"], "cell": [[10.9336, -8.2002, -8.2002], [10.9336, -8.2002, 8.2002], [-10.9336, -8.2002, 8.2002]], "positions": [[21.78, -2.82, 0.08], [15.04, -9.56, -1.35], [19.07, -8.13, 5.4], [15.04, -12.3, 1.36], [19.13, -10.93, 8.19], [15.04, -15.05, 4.1], [21.85, -8.19, 8.18], [17.77, -12.3, 4.1], [19.14, -13.67, 10.94], [15.04, -17.79, 6.83], [13.66, -2.73, 0.0], [9.57, -6.83, -4.09], [13.7, -5.46, 2.73], [9.55, -9.58, -1.37], [16.44, -2.81, 2.66], [12.31, -6.83, -1.35], [13.74, -8.14, 5.4], [9.56, -12.3, 1.36], [16.47, -5.54, 5.39], [12.31, -9.57, 1.36], [13.79, -10.97, 8.24], [9.57, -15.05, 4.1], [16.42, -8.2, 8.19], [12.32, -12.33, 4.07], [19.14, -5.47, 8.17], [15.04, -9.58, 4.1], [13.72, -13.78, 11.04], [9.55, -17.77, 6.85], [16.42, -10.94, 10.95], [12.33, -15.07, 6.81], [19.13, -8.22, 10.93], [15.06, -12.33, 6.82], [13.64, -16.4, 13.67], [9.56, -20.49, 9.57], [10.93, -2.74, 2.73], [6.84, -6.85, -1.37], [8.19, -8.19, 5.46], [4.11, -12.3, 1.37], [10.94, -5.45, 5.47], [6.83, -9.57, 1.36], [13.69, -2.75, 5.45], [9.56, -6.83, 1.36], [7.93, -11.0, 8.26], [4.11, -15.03, 4.12], [10.9, -8.08, 8.24], [6.82, -12.29, 4.1], [13.67, -5.46, 8.19], [9.54, -9.55, 4.07], [16.42, -2.76, 8.18], [12.29, -6.83, 4.1], [10.88, -10.99, 11.2], [6.82, -15.05, 6.89], [13.68, -8.19, 10.95], [9.53, -12.34, 6.83], [16.4, -5.48, 10.93], [12.26, -9.61, 6.88], [10.86, -13.59, 13.62], [6.83, -17.74, 9.58], [13.67, -10.93, 13.71], [9.41, -14.91, 9.73], [5.46, -5.47, 5.48], [1.36, -9.57, 1.38], [8.21, -2.73, 5.48], [4.1, -6.85, 1.36], [10.93, -0.04, 5.47], [6.84, -4.1, 1.37], [5.43, -8.2, 8.21], [1.36, -12.29, 4.11], [8.19, -5.44, 8.21], [4.08, -9.57, 4.1], [10.94, -2.73, 8.2], [6.83, -6.83, 4.1], [8.09, -8.14, 11.04], [4.1, -12.31, 6.85], [10.92, -5.44, 10.95], [6.8, -9.54, 6.81], [13.66, -2.74, 10.93], [9.54, -6.81, 6.82], [8.27, -11.01, 13.62], [4.12, -15.03, 9.58], [10.93, -8.2, 13.71], [6.95, -12.46, 9.73], [13.66, -5.46, 13.68], [9.54, -9.56, 9.6], [10.94, -10.93, 16.39], [6.95, -14.92, 12.19], [5.47, 0.0, 5.49], [1.37, -4.13, 1.4], [8.09, 2.62, 5.41], [4.13, -1.35, 1.39], [2.72, -5.46, 8.2], [-1.37, -9.54, 4.1], [5.48, -2.71, 8.23], [1.31, -6.85, 4.12], [8.27, 0.05, 8.28], [4.1, -4.09, 4.11], [2.73, -8.21, 10.93], [-1.36, -12.3, 6.83], [5.46, -5.46, 10.94], [1.36, -9.57, 6.84], [8.2, -2.7, 10.94], [4.08, -6.83, 6.83], [10.86, 0.04, 10.86], [6.83, -4.09, 6.84], [5.47, -8.22, 13.66], [1.37, -12.31, 9.57], [8.19, -5.46, 13.68], [4.1, -9.58, 9.58], [10.92, -2.71, 13.65], [6.82, -6.83, 9.56], [8.21, -8.21, 16.4], [4.12, -12.31, 12.3], [10.94, -5.46, 16.4], [6.82, -9.62, 12.32], [8.19, -10.95, 19.11], [4.1, -15.03, 15.05], [5.43, 5.46, 5.47], [1.38, 1.4, 1.4], [2.75, 0.02, 8.22], [-1.52, -4.26, 3.98], [5.51, 2.81, 8.28], [1.4, -1.34, 4.14], [-0.01, -5.48, 10.91], [-4.08, -9.56, 6.83], [2.74, -2.73, 10.92], [-1.37, -6.83, 6.81], [5.54, 0.07, 11.01], [1.35, -4.11, 6.83], [2.74, -5.49, 13.66], [-1.36, -9.57, 9.56], [5.49, -2.72, 13.67], [1.36, -6.84, 9.56], [2.73, -8.24, 16.4], [-1.37, -12.3, 12.3], [5.49, -5.48, 16.41], [1.37, -9.58, 12.3], [5.47, -8.22, 19.14], [1.37, -12.3, 15.03], [0.01, 0.0, 10.91], [-4.1, -4.12, 6.81], [-0.03, -2.77, 13.54], [-4.09, -6.83, 9.57], [-0.06, -5.74, 16.46], [-4.1, -9.57, 12.31]]}}, "run_times": ["r²SCAN relaxation of the crystal's own cell in VASP (2 atoms): 31 s on 16 vCPUs (AMD EPYC).", "r²SCAN relaxation in VASP (144 atoms): 185 s on 32 vCPUs (AMD EPYC).", "a leg of a r²SCAN trajectory in VASP, 8 runs (144 atoms): 1,313 to 3,704 s each on 32 vCPUs (AMD EPYC, Intel Xeon).", "r²SCAN relaxation after a trajectory, in VASP (144 atoms): 348 s on 32 vCPUs (AMD EPYC).", "single points in VASP (r²SCAN, PBEsol, RPBE), 3 runs (144 atoms): 117 to 148 s each on 32 vCPUs (AMD EPYC, Intel Xeon).", "single point in VASP (r²SCAN), 4 runs (144 atoms): 139 to 358 s each on 32 vCPUs (AMD EPYC).", "single points in VASP (r²SCAN, HSE06), 3 runs (144 atoms): 1,074 to 1,796 s each on 32 vCPUs (AMD EPYC, Intel Xeon).", "r²SCAN single point in VASP, with Bader's charges by critic2 (144 atoms): 121 s on 32 vCPUs (AMD EPYC)."]}